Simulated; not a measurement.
{"step": "IrCl3* + Si* → IrCl2* + SiCl*", "face": "IrSi(011)", "about": "Part of a network of reactions for the thermal atomic layer deposition of IrSi on itself. The slab was cut from the crystal at rev-vdW-DF2's lattice (a = 5.556, b = 3.295, c = 6.265 Å), and is 7.4 Å thick, with its lowest 50% of atoms held and Si outermost. In rev-vdW-DF2 it had the lowest surface energy, by only 1 to 3%, of 38 endings of 9 low-index faces that aren't polar, each in its smallest cell, at chemical potentials midway between those of the film's equilibria with its two neighbouring solids. In rev-vdW-DF2's tests of this slab with Cl, CO and an adatom, a finer k-mesh than the energies' moved an energy of adsorption by up to 0.03 eV (1.6%), and more held layers by 0.07 eV (4.1%), where the percentages are of those energies' mean size.", "method": "Plane-wave PAW DFT in our DFT code. rev-vdW-DF2 made the structures and vibrations, from starts that learned potentials proposed, and r²SCAN+rVV10, optB88-vdW and RPBE are single points on those structures. optB88-vdW is close kin to rev-vdW-DF2, so their agreement shows little, and RPBE has no dispersion, so it binds large fragments too weakly. A star marks what is adsorbed. Each fragment is alone in its cell on a clean face, where a film that grows is crowded and rough. Energies are electronic, with no zero-point energy unless they say so. The slab is Ir48Si48, with its lowest 48 atoms held, in a cell of 1.57 nm² by 25 Å, with a dipole correction. Its k-mesh is 2×2 shifted for structures and 2×2 shifted for energies, which are extrapolated from a Gaussian smearing of 0.2 eV. Each energy had a search for lower electronic states. rev-vdW-DF2's also tested for a magnet, and the other methods have spin only where it found one. Wavenumbers are with the slab held still, so by the reduced mass the stretch of a bond to one of its atoms is too low, by up to about half where that atom is much the lighter. Reactants and products are each at their lowest found, and apart, from runs that aren't among those timed here. For a metal complex that any cycle doses, a whole silane, H2, O2, O3 and N2O, that is only among the forms in which it lands from the gas. Atoms count as bonded within 1.22 times the sum of their covalent radii plus 0.1 Å, and hollows of different stacking aren't told apart.", "search": "The learned potential PET-MAD began 18 scans and 40 guesses with the bonds half made, and refined the lowest, which it also tried at 24 other places. Another learned potential climbed from 32 copies of the lowest tops. A second search began from a low pose of IrCl3* that DFT had relaxed. DFT tried 2 of the lowest paths, and a lower one may exist. Moves between sites and conformers are taken to be faster than the step. One calculator jumped between all these structures, which is the likely cause of any warning on its trajectory's energy.", "known_errors": ["Against 15 barriers of small molecules on Ru, Rh, Ir and NiAl, derived from measurements (three are those of functionals that match molecular beams, one of them RPBE), the mean absolute error was 0.41 eV (46% of the mean size) in rev-vdW-DF2, 0.50 (55%) in r²SCAN+rVV10, 0.35 (39%) in optB88-vdW and 0.16 (18%) in RPBE. On average rev-vdW-DF2 put the 7 from the gas 0.56 eV (77%) too low, the 5 splittings on the surface 0.29 eV (31%) too low and the 3 recombinations 0.28 eV (22%) too high. In rev-vdW-DF2, 29 differences between them of over 0.2 eV (0.87 on average) were 58% off, and 86% had the right sign. So rev-vdW-DF2 missed our pass mark (0.2 eV and 25%, with differences under 50% off and 85% right in sign). RPBE met it. Trends between faces are barely tested. No measured case had a halogen, a precursor or a large ligand, or was on Mo or a silicide.", "In all 26 whole reactions that were checked against tabulated enthalpies (of metal halides, carbonyls and RuO₄), all four methods put the way from the gaseous precursor to the film too far uphill, by a mean 1.6 to 1.9 eV a molecule (47% to 57% of the mean size). Their spread doesn't show this error, and how it's shared among the steps is unknown.", "A random 162 steps were searched again on PET-MAD alone, about three times as hard and from another seed. In rev-vdW-DF2 its top was over 0.1 eV lower (about 14% of a typical barrier) in 24, and that much higher in 11. Only 10 of the lower ones were converged saddles that lead to the products, and those were at most 0.5 eV lower.", "As a test of the program alone, VASP made r²SCAN+rVV10 single points on the same structures for 1099 steps of smaller fragments without spin. Its barriers differed from our DFT code's by a mean 0.004 eV (0.6% of their mean size), and by at most 0.03."], "outcome": "The top is a saddle that was converged on DFT's forces, with a negative curvature along its mode. DFT relaxations from its two sides gave the structures before and after it. Those could stop at 0.05 eV/Å, so either may be a shelf and no true minimum.", "top_above_the_reactants_eV": {"rev-vdW-DF2": 0.33, "r²SCAN+rVV10": 0.46, "optB88-vdW": 0.26, "RPBE": 0.1, "range": "0.36 eV, 125% of their mean size (0.20 eV without RPBE)"}, "reaction_energy_eV": {"rev-vdW-DF2": -0.76, "r²SCAN+rVV10": -0.81, "optB88-vdW": -0.68, "RPBE": -0.9, "range": "0.22 eV, 28% of their mean size (0.13 eV without RPBE)", "signs": "agree"}, "rates": {"about": "By transition-state theory, at kT/h over the highest in free energy of the top and the two sides, with no tunnelling, diffusion or count of equivalent paths. Where two fragments meet, a constant is per site, and is to be multiplied by both coverages. The adsorbate's atoms vibrate harmonically on a rigid slab, with imaginary modes and those under 50 cm⁻¹ raised to that, which understates the entropy of what is loosely bound.", "°C": [200, 300, 400], "forward": {"rev-vdW-DF2_zero_point_change_to_the_top_eV": -0.01, "rev-vdW-DF2_prefactor_over_the_top_at_300_°C_per_s": "5.7e+12", "log10_rate_constant_per_s": {"rev-vdW-DF2": [9.3, 9.9, 10.4], "r²SCAN+rVV10": [8.0, 8.8, 9.4], "optB88-vdW": [10.1, 10.5, 10.9], "RPBE": [11.7, 11.9, 12.1], "range": [3.7, 3.1, 2.7], "range_without_RPBE": [2.1, 1.7, 1.5]}}, "backward": {"rev-vdW-DF2_zero_point_change_to_the_top_eV": -0.01, "rev-vdW-DF2_prefactor_over_the_top_at_300_°C_per_s": "4.3e+12", "log10_rate_constant_per_s": {"rev-vdW-DF2": [1.1, 3.1, 4.6], "r²SCAN+rVV10": [-0.7, 1.6, 3.3], "optB88-vdW": [2.7, 4.5, 5.7], "RPBE": [2.1, 4.0, 5.3], "range": [3.4, 2.9, 2.4], "range_without_RPBE": [3.4, 2.9, 2.4]}}}, "in_rev-vdW-DF2": {"apart": {"IrCl3*": "Ir to 2 Ir and 2 Si; Cl to 1 Si; Cl to 1 Ir", "Si*": "Si to 3 Ir and 2 Si", "IrCl2*": "Ir to 4 Ir and 2 Si; Cl to 1 Si (×2)", "SiCl*": "Si to 3 Ir and 2 Si"}, "along_the_path": {"before": {"eV_against_the_top_on_the_structures_mesh": -0.19, "parting_Ir1–Cl4_Å": 2.29, "forming_Cl4–Si5_Å": 3.51, "bonded": "Ir to 2 Ir and 2 Si; Cl to 1 Ir; Cl to 1 Si; Si to 4 Ir and 2 Si"}, "top": {"eV_against_the_top_on_the_structures_mesh": 0.0, "parting_Ir1–Cl4_Å": 2.33, "forming_Cl4–Si5_Å": 3.13, "bonded": "Ir to 2 Ir and 2 Si; Cl to 1 Si; Si to 4 Ir and 2 Si"}, "after": {"eV_against_the_top_on_the_structures_mesh": -0.94, "parting_Ir1–Cl4_Å": 3.99, "forming_Cl4–Si5_Å": 2.06, "bonded": "Ir to 2 Ir and 2 Si; Cl to 1 Si; Si to 4 Ir and 2 Si"}}, "at_the_top": {"bonds_to_the_slab_Å": {"Ir1–Si(s)": [2.26, 2.37], "Ir1–Ir(s)": [2.77, 2.78], "Cl3–Si(s)": [2.15], "Si5–Si(s)": [2.48, 2.6], "Si5–Ir(s)": [2.53, 2.55, 2.57, 2.75]}, "own_bonds_Å": {"Ir1–Cl2": 2.27, "Ir1–Cl4": 2.33}, "bader_charge_e": -1.19, "bader_charges_e": {"Ir1": -0.34, "Cl2": -0.38, "Cl3": -0.66, "Cl4": -0.42, "Si5": 0.61}, "work_function_eV": {"clean": 4.95, "with_it": 5.75}, "d_band_centre_of_the_bonded_atoms_when_clean_eV": -2.1, "largest_move_of_a_slab_atom_Å": 0.77, "wavenumbers_cm-1": "26i 45 57 65 69 80 106 129 160 162 222 268 289 300 341", "structure_Å": "Ir1 0.00 0.00 1.67; Cl2 1.10 -1.41 3.06; Cl3 1.88 2.25 2.57; Cl4 -1.59 0.95 3.08; Si5 -1.33 3.07 0.79; Ir(s) 1.16 -0.20 -0.85; Ir(s) -1.43 0.89 -0.53; Si(s) 0.98 1.89 0.65; Si(s) -0.74 -1.45 0.09; Si(s) -1.16 3.06 -1.69; Ir(s) 0.79 4.09 -0.62; Ir(s) -3.44 2.76 -0.64; Ir(s) -1.79 5.23 -0.46"}}, "notes_on_the_results": {"doubts": ["IrCl3* is 0.27 eV higher in rev-vdW-DF2 in the lowest pose found with no bond past the usual limit.", "The top moves an atom of the slab by 0.77 Å, so it doesn't simply lie on the face as that was cut."]}, "run_times": ["a search for a fragment's poses with the learned potential PET-MAD (100 atoms): 922 s on 16 vCPUs (AMD EPYC).", "a search for a step's saddles with the learned potential PET-MAD, 2 runs (101 atoms): 723 to 1,431 s each on 16 vCPUs (Intel Xeon).", "rev-vdW-DF2 search for a saddle and its ends in our DFT code, with the learned potential PET-MAD choosing the steps, 5 runs (101 atoms): 498 to 2,414 s each on 16 vCPUs (AMD EPYC).", "rev-vdW-DF2 relaxation of a slab in our DFT code (96 atoms): 55 s on 16 vCPUs (AMD EPYC).", "rev-vdW-DF2 single point on a slab in our DFT code, with a search for lower electronic states, 3 runs (96 to 101 atoms): 29 to 523 s each on 16 vCPUs (AMD EPYC, Intel Xeon).", "r²SCAN+rVV10 single point on a slab in our DFT code, with a search for lower electronic states, 2 runs (96 to 101 atoms): 116 to 206 s each on 16 vCPUs (AMD EPYC, Intel Xeon).", "optB88-vdW single point on a slab in our DFT code, with a search for lower electronic states, 2 runs (96 to 101 atoms): 31 to 38 s each on 16 vCPUs (AMD EPYC).", "RPBE single point on a slab in our DFT code, with a search for lower electronic states, 2 runs (96 to 101 atoms): 21 to 28 s each on 16 vCPUs (AMD EPYC).", "searches for saddles and their ends with a learned potential, and not DFT (101 atoms): 15 s on one shared H100.", "rev-vdW-DF2 force constants of an adsorbate by finite differences in our DFT code (101 atoms): 1,171 s on 16 vCPUs (AMD EPYC)."]}